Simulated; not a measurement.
{"formula": "Ta6S", "space_group": "P-1", "property": "relaxed structure and formation energy", "method": {"name": "r²SCAN", "program": "our DFT code", "known_error": "On alloys and other crystals with few anions or none in our tests, it missed measured formation enthalpies by 0.05 eV per atom and volumes by 1.5% on average."}, "notes": ["A learned potential took the relaxation's first steps, and DFT finished it. No distortion of lower symmetry was looked for, except any that an order of spins or orbitals brings, so the crystal may be unstable against one.", "The values with spin–orbit coupling rest on a further run, with no atom moved. All the others leave it out. In our tests on six compounds, our DFT code and VASP differed by 0.01 eV per atom on average in the coupling's effect on the formation energy.", "The hull is built from a list of measured and predicted phases of these elements, in the same method. Most of those were relaxed by a learned potential and then loosely by DFT, which in a few left the potential's cell as it was.", "In our tests the cohesive energies of 22 transition metals missed by 0.4 eV per atom on average, and a compound carries its elements' errors in proportion.", "The states at the Fermi level are averaged over about 0.1 eV.", "A label such as Ta1 counts that element's sites, in the structure's order.", "The formation energy is relative to bcc Ta and orthorhombic S₈."], "values": {"formation_energy_eV_per_atom": -0.322, "energy_above_hull_meV_per_atom": 0, "cohesive_energy_eV_per_atom": 7.56, "band_gap_eV": 0.0, "states_at_fermi_level_per_eV_per_atom": 0.5, "unenhanced_sommerfeld_coefficient_mJ_per_K2_per_mol_of_atoms": 1.17, "density_g_per_cm3": 15.18, "volume_Å3_per_atom": 17.47, "magnetic_order": "none", "formation_energy_with_spin_orbit_eV_per_atom": -0.332, "band_gap_with_spin_orbit_eV": 0.0, "states_at_fermi_level_with_spin_orbit_per_eV_per_atom": 0.52, "dimensions_of_bonding": 3, "is_polar": false, "nearest_neighbours_Å": {"Ta–S": 2.44, "Ta–Ta": 2.62}, "neighbours": {"Ta1 and Ta2": "12 Ta at 2.62 to 3.02 Å [icosahedron]", "Ta3 and Ta5": "2 S at 2.44 to 2.53 Å (S–Ta–S 105 to 107°) and 11 Ta at 2.78 to 3.25 Å", "Ta4 and Ta7": "1 S at 2.49 Å and 13 Ta at 2.73 to 3.49 Å", "Ta6": "2 S at 2.58 and 3.16 Å and 13 Ta at 2.98 to 3.58 Å [1 more S at 3.63 Å]", "S": "8 Ta (7 at 2.44 to 2.58 and 1 at 3.16 Å)"}, "lowest_mixture_of_other_formulas": [{"formula": "Ta", "space_group": "P-42_1m", "share_of_atoms": 0.643, "formation_energy_eV_per_atom": -0.01, "lies_below_the_elements_reference": true, "structure_is_from": "the Materials Project"}, {"formula": "Ta3S2", "space_group": "Aem2", "share_of_atoms": 0.357, "formation_energy_eV_per_atom": -0.88, "structure_is_from": "the Materials Project"}], "energy_above_that_mixture_meV_per_atom": -1}, "measured": ["Measured at an unlisted temperature: a = 5.243 Å, b = 7.501 Å, c = 7.513 Å, α = 113.82°, β = 98.41° and γ = 109.17° (Harbrecht, Journal of the Less-Common Metals 138, 225, 1988; COD 1530057). The relaxed volume is 1.2% larger. In the measured cell, the relaxed fractional coordinates put every atom within 0.04 Å of its measured place.", "Measured on Ta6S (phase not stated): density 15.21 g/cm³ (x-ray).", "Measured on Ta6S (C2/c): density 15.21 g/cm³ (directly measured density).", "Measured: volume 17.26 Å³/atom (diffraction)."], "structure": {"cell": {"a": 5.246, "b": 7.547, "c": 7.548, "alpha": 113.9, "beta": 98.35, "gamma": 109.03}, "sites": [["Ta", "1a", 0, 0, 0], ["Ta", "1d", 0.5, 0, 0], ["Ta", "2i", 0.0022, 0.3707, 0.2949], ["Ta", "2i", 0.1498, 0.721, 0.1501], ["Ta", "2i", 0.2284, 0.0641, 0.6911], ["Ta", "2i", 0.441, 0.2262, 0.4092], ["Ta", "2i", 0.4719, 0.4248, 0.1362], ["S", "2i", 0.0734, 0.3001, 0.585]], "relaxed_in": "r²SCAN", "before_relaxation": {"source": "a measured one from the Crystallography Open Database", "space_group": "P-1", "cell": {"a": 5.243, "b": 7.501, "c": 7.513, "alpha": 113.82, "beta": 98.41, "gamma": 109.17}, "sites": [["Ta", "1a", 0, 0, 0], ["Ta", "1d", 0.5, 0, 0], ["Ta", "2i", 0.0028, 0.3719, 0.2967], ["Ta", "2i", 0.1491, 0.7205, 0.1487], ["Ta", "2i", 0.2287, 0.0648, 0.6921], ["Ta", "2i", 0.4427, 0.2238, 0.4108], ["Ta", "2i", 0.4727, 0.4254, 0.138], ["S", "2i", 0.074, 0.296, 0.582]]}}, "notes_on_the_results": {"notes": ["Another structure of this formula, a measured one (COD 2106313) in space group C2/c, is level with the crystal, and has nearly the same volume.", "The relaxed crystal is itself among the listed phases, one from the Materials Project, and the Materials Project or the COD lists a sample in its space group.", "No lower state came from starting with parallel spins."]}, "run_times": {"relaxation_and_ground_state": ["Our DFT code, r²SCAN single point, 5 runs (14 atoms): from 6 s (160 k-points, light settings) to 26 s (160 k-points, spin-polarised, light settings) on 16 vCPUs (AMD EPYC), summing to 85 s.", "Our DFT code, r²SCAN relaxation (14 atoms, 175 k-points, 9 steps): 2.3 min on 16 vCPUs (AMD EPYC).", "Our DFT code, r²SCAN single point with band energies (14 atoms, 200 k-points, bands at 474 k-points): 43 s on 16 vCPUs (AMD EPYC).", "Our DFT code, r²SCAN single point with density of states (14 atoms, 96 k-points, 768-point k-mesh for the density of states): 18 s on 16 vCPUs (AMD EPYC).", "Our DFT code, r²SCAN+SOC single point with density of states (14 atoms, 96 k-points, 768-point k-mesh for the density of states): 11 min on 16 vCPUs (AMD EPYC).", "Together these used 4.2 vCPU-hours."]}}